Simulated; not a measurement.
{"fragment": "Ru(chd)(CO)3", "formula": "RuC9H8O3", "covered_by": "C2H5*, 7 in the cell, or 4.3 a nm²", "abbreviations": {"chd": "1,3-cyclohexadiene, C6H8"}, "face": "RuAl(100)", "about": "Part of a network of reactions for the thermal atomic layer deposition of RuAl on itself. The slab was cut from the crystal at rev-vdW-DF2's lattice (a = 2.993 Å), and is 8.8 Å thick, with its lowest 57% of atoms held and Al outermost. In rev-vdW-DF2 it had the lowest surface energy of 8 endings of 5 low-index faces that aren't polar, each in its smallest cell, at chemical potentials midway between those of the film's equilibria with its two neighbouring solids. In rev-vdW-DF2's tests of this slab with Cl, CO and an adatom, a finer k-mesh than the energies' moved an energy of adsorption by up to 0.02 eV (0.9%), a wider cell (where the site was the same) by 0.02 eV (0.9%), and more held layers by 0.02 eV (1.2%), where the percentages are of those energies' mean size.", "method": "Plane-wave PAW DFT in our DFT code. rev-vdW-DF2 made the structures and vibrations, from starts that learned potentials proposed, and r²SCAN+rVV10, optB88-vdW and RPBE are single points on those structures. optB88-vdW is close kin to rev-vdW-DF2, so their agreement shows little. RPBE has no dispersion, so it binds large fragments too weakly, to the slab and to each other. A star marks what is adsorbed. Energies are electronic, with no zero-point energy unless they say so. PET-MAD ran with D3 dispersion. The slab is Al72Ru54, with its lowest 72 atoms held, in a cell of 1.61 nm² by 30 Å, with a dipole correction. Its k-mesh is 2×2 shifted for structures and 3×3 for energies, which are extrapolated from a Gaussian smearing of 0.2 eV. Each energy had a search for lower electronic states. rev-vdW-DF2's also tested for a magnet, and the other methods have spin only where it found one. In a bond or a structure the slab's atoms are marked (s) and the layer's (l), and z is from the slab's highest atom under the layer alone. Atoms count as bonded within 1.22 times the sum of their covalent radii plus 0.1 Å, and hollows of different stacking aren't told apart. Wavenumbers are with the slab held still, so by the reduced mass the stretch of a bond to one of its atoms is too low, by up to about half where that atom is much the lighter. The layer is held still too, so the stretch of a heavy atom's bond to one of its light atoms can be several times too low. The layer's copies are spectators, and whatever the equation names is added to them. Every structure has that same count, which stay whole on the slab but are arranged anew, and its energy is taken against the layer alone, as its own search arranged it, which needn't be the lowest way. What is added can squeeze the spectators into the rest of a small cell, which can cost more than on a wide face at this coverage. Only a metal atom that is added, bare or in a complex, may bond to spectators, and not if one of its ligands is their like. Any other bond to one counts as another species, and so as another step. Whether such a layer would form, or last at a process's temperature, isn't tested here.", "the_layer_alone_in_rev-vdW-DF2": {"copies_by_their_bonds": {"C to 1 Al": 7}}, "known_errors": ["Against 9 binding energies of H, O and small molecules on Ru, Rh and Ir, derived from measurements, the mean absolute error was 0.33 eV (29% of the mean size) in rev-vdW-DF2, 0.49 (43%) in r²SCAN+rVV10, 0.33 (29%) in optB88-vdW and 0.29 (25%) in RPBE. In rev-vdW-DF2, all of them were too strong. RPBE's error is mostly that of NH₃ and two alkanes, which it binds too weakly or not at all. In rev-vdW-DF2, 7 differences between them of over 0.2 eV (0.61 on average) were 25% off, and 100% had the right sign. So rev-vdW-DF2 missed our pass mark (0.2 eV and 25%, with differences under 50% off and 85% right in sign). Trends between faces are barely tested. No measured case had a halogen, a precursor or a large ligand, or was on Mo or a compound.", "In all 26 whole reactions that were checked against tabulated enthalpies (of metal halides, carbonyls and RuO₄), all four methods put the way from the gaseous precursor to the film too far uphill, by a mean 1.6 to 1.9 eV a molecule (47% to 57% of the mean size). Their spread doesn't show this error, and how it's shared among the steps is unknown.", "That check is of clean faces. Among spectators only two values were checked, water's binding among O on Ru and CO's barrier to burning among O on Rh (with 0.44 of a layer, against the measured 0.5), and the mean absolute error was 0.18 eV (20% of the mean size) in rev-vdW-DF2, 0.33 (37%) in r²SCAN+rVV10, 0.18 (21%) in optB88-vdW and 0.27 (30%) in RPBE. These are too few for a pass.", "A lower arrangement may exist. A fragment that is no step's reactant has seldom had such a start.", "Of 161 random states and tops on covered faces, a search twice as long from another seed found one lower by over 0.1 eV for 29 (18%), by 1.12 eV at most, and only a higher one for 25. It found one for 1 of the 2 that had none.", "In 14 random cases with no spin in the narrower cells, VASP's r²SCAN+rVV10 gave the saddles' heights over their two ends within 0.008 eV of this program's on average (1.0% of their mean size), and 0.04 eV at worst."], "search": "The learned potential PET-MAD relaxed 56 starts, and then 32 changes to the lowest. The starts brought the free molecule down onto the layer or into a hole in it, or took its poses from the clean face, so a lower form may lie behind a barrier. One more had DFT's state on the clean face, held while the spectators settled. Another learned potential relaxed the lowest again. DFT relaxed 6 of the proposed structures.", "reaction": "Ru(chd)(CO)3(g) → Ru(chd)(CO)3*", "its_energy_eV": {"covered": {"rev-vdW-DF2": -0.66, "r²SCAN+rVV10": -0.82, "optB88-vdW": -0.91, "RPBE": 0.54, "range": "1.45 eV, 198% of their mean size (0.25 eV without RPBE)", "signs": "differ, but only by RPBE's"}, "clean": {"rev-vdW-DF2": -1.51, "r²SCAN+rVV10": -1.51, "optB88-vdW": -1.68, "RPBE": 0.05}}, "rise_from_the_clean_face_eV": {"rev-vdW-DF2": 0.85, "r²SCAN+rVV10": 0.69, "optB88-vdW": 0.77, "RPBE": 0.49, "range": "0.36 eV, 51% of their mean size (0.16 eV without RPBE)", "signs": "agree"}, "in_rev-vdW-DF2": {"bonded": "O to 1 Al", "bonded_on_the_clean_face": "Ru to 1 Al; C to 1 Al; O to 1 Al (×2)", "bonds_to_the_slab_Å": {"O21–Al(s)": [2.09]}, "own_bonds_Å": {"Ru1–C2": 2.2, "Ru1–C4": 2.21, "C2–C4": 1.42, "Ru1–C6": 2.24, "C4–C6": 1.44, "C6–C8": 1.52, "C8–C11": 1.54, "Ru1–C14": 2.24, "C2–C14": 1.44, "C11–C14": 1.52, "Ru1–C16": 1.93, "C16–O17": 1.15, "Ru1–C18": 1.93, "C18–O19": 1.15, "Ru1–C20": 1.88, "C20–O21": 1.18}, "bader_charge_e": -0.11, "bader_charges_e": {"Ru1": 0.83, "C2": -0.1, "C4": -0.1, "C6": -0.12, "C8": 0.06, "C11": 0.06, "C14": -0.13, "C16": 0.94, "O17": -1.11, "C18": 0.95, "O19": -1.11, "C20": 0.84, "O21": -1.3}, "work_function_eV": {"the_layer_alone": 4.21, "with_it": 3.58}, "wavenumbers_cm-1": "31 31 41 51 53 60 71 78 87 96 123 133 155 244 326 365 383 404 427 443 451 453 481 518 522 532 557 586 622 794 827 836 846 872 918 930 992 996 1013 1064 1100 1129 1171 1224 1242 1301 1318 1383 1408 1422 1440 1456 1846 1988 2033 2908 2921 2966 2983 3052 3072 3080 3094", "to_the_nearest_spectators_Å": ["H7–H(l) 2.40", "H7–H(l) 2.58", "C16–H(l) 2.89"], "structure_Å": "Ru1 0.00 0.00 4.90; C2 1.31 -1.23 6.18; H3 2.37 -1.01 6.23; C4 0.78 -2.05 5.15; H5 1.42 -2.49 4.38; C6 -0.66 -2.13 5.11; H7 -1.09 -2.60 4.23; C8 -1.44 -2.31 6.40; H9 -2.49 -2.06 6.22; H10 -1.42 -3.38 6.68; C11 -0.85 -1.44 7.52; H12 -0.51 -2.07 8.36; H13 -1.62 -0.76 7.94; C14 0.32 -0.61 7.03; H15 0.69 0.15 7.72; C16 1.08 1.60 5.04; O17 1.74 2.53 5.17; C18 -1.73 0.78 5.21; O19 -2.78 1.21 5.42; C20 0.03 0.02 3.02; O21 0.05 -0.01 1.84; Al(s) 0.19 -0.05 -0.25; H(l) 0.26 -3.28 2.37; H(l) -3.28 -1.33 3.71; H(l) -0.72 3.52 3.85"}, "run_times": ["a search for a fragment's layers with the learned potential PET-MAD (252 atoms): 12,454 s on 16 vCPUs (Intel Xeon).", "anneals by molecular dynamics, and relaxations with a learned potential, and not DFT (175 atoms): 81 s on one shared H100.", "relaxations with a learned potential, and not DFT, 2 runs (175 to 196 atoms): 2 s each on one shared H100.", "rev-vdW-DF2 relaxation of a slab in our DFT code, 10 runs (175 to 196 atoms): 168 to 1,016 s each on 16 vCPUs (AMD EPYC, AMD EPYC 9755, Intel Xeon).", "rev-vdW-DF2 single point on a slab in our DFT code, with a search for lower electronic states, 3 runs (175 atoms): 78 to 1,079 s each on 16 vCPUs (AMD EPYC, Intel Xeon).", "a search for a fragment's poses with the learned potential PET-MAD (147 atoms): 1,534 s on 16 vCPUs (AMD EPYC).", "a search for a fragment's poses among spectators with the learned potential PET-MAD (196 atoms): 1,125 s on 16 vCPUs (Intel Xeon).", "a search for spectators' places around a held fragment with the learned potential PET-MAD (196 atoms): 362 s on 16 vCPUs (Intel Xeon).", "r²SCAN+rVV10 single point on a slab in our DFT code, with a search for lower electronic states, 2 runs (175 to 196 atoms): 404 to 581 s each on 16 vCPUs (Intel Xeon).", "optB88-vdW single point on a slab in our DFT code, with a search for lower electronic states, 2 runs (175 to 196 atoms): 159 to 184 s each on 16 vCPUs (AMD EPYC).", "RPBE single point on a slab in our DFT code, with a search for lower electronic states, 2 runs (175 to 196 atoms): 93 to 186 s each on 16 vCPUs (AMD EPYC, Intel Xeon).", "a run of our DFT code that needed more memory (196 atoms): 476 s on 16 vCPUs (Intel Xeon).", "rev-vdW-DF2 single point on a slab in our DFT code, with a search for lower electronic states (196 atoms): 396 s on 32 vCPUs (AMD EPYC).", "rev-vdW-DF2 force constants of an adsorbate by finite differences in our DFT code, 4 runs (196 atoms): 1,158 to 2,086 s each on 16 vCPUs (AMD EPYC, Intel Xeon)."]}